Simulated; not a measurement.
{"formula": "RhAsP", "space_group": "P2_1/c", "property": "large polarons", "method": {"name": "r²SCAN, by Fröhlich's model and Feynman's solution of it, from the band masses, the Born charges and the vibrations at Γ", "program": "dft", "known_error": "In our tests on six simple semiconductors and halides, the electrons' coupling lay within 20% of the value that follows from measurements in five (listed by Devreese, arXiv:cond-mat/0004497) and was half of it in CuCl (whose measured phonon we took from memory), and holes, edges of d or f bands and compounds of Pb, Bi or Po weren't tested."}, "notes": ["Spin–orbit coupling is left out. Where an edge is made of the levels of As, other than s levels, it can change that carrier's mass severalfold, and the other values change with the mass.", "Masses are in electron masses, at the polar phonons' energy from each band edge, and α is the Fröhlich coupling. The model leaves out short-range forces, which can trap a carrier whatever its α.", "Here k is in the reciprocal vectors of the cell that is given."], "caution": "Some of these results are doubtful; see the notes after them.", "values": {"electron_frohlich_coupling": null, "electron_polaron_binding_meV": null, "electron_polaron_mass_m_e": null, "hole_frohlich_coupling": 0.118, "hole_polaron_binding_meV": 4.5, "hole_polaron_mass_m_e": 0.32, "mean_longitudinal_polar_phonon_meV": 38}, "structure": {"cell": {"a": 5.943, "b": 5.95, "c": 5.999, "beta": 112.81}, "sites": [["Rh", "4e", 0.2179, 0.0088, 0.208], ["As", "4e", 0.3407, 0.6222, 0.1376], ["P", "4e", 0.1587, 0.1281, 0.8199]], "relaxed_in": "r²SCAN", "starting_structure": "a calculated one, made by putting other elements into a structure from the Materials Project or the Crystallography Open Database and relaxing it with the learned potential PET-OMat"}, "ground_state": {"method": "r²SCAN", "program": "dft", "energy_above_hull_meV_per_atom": 0, "magnetic_order": "none"}, "notes_on_the_results": {"notes": ["ε∞ is 21.54 and ε₀ is 28.1, and 1/ε∞ − 1/ε₀, as a mean over directions, is 0.0109. The longitudinal polar modes that screen most lie between 29 and 53 meV.", "Electrons, at a point near k = (0.05, 0.03, 0.07): the conductivity mass is 2.0, and α uses ⟨√m⟩² = 2.1. Summed over the polar modes, α is 0.30, and with a mean phonon of 38 meV the length √(ħ/2mω) is 7.0 Å. The polaron is bound by 11.3 meV, and its mass is 2.1. None of these numbers for the electrons counts as a value, since in r²SCAN another valley at a point near k = (0.15, 0.35, 0.2), or a flat stretch of the band, lies within 0.05 eV of their edge, and the model leaves that out.", "Holes, at a point near k = (0.41, 0.49, −0.55): the conductivity mass is 0.31, and α uses ⟨√m⟩² = 0.32, over 2 bands. Summed over the polar modes, α is 0.12, and with a mean phonon of 38 meV the length √(ħ/2mω) is 17.6 Å. The polaron is bound by 4.5 meV, and its mass is 0.32. By direction and band, the masses run from about 0.13 to 0.57 or more, so one mass stands for them only roughly. Another valley at a point near k = (0.5, 0.37, 0), 0.15 eV further from the gap, is left out.", "With so narrow a calculated gap, ε∞ and a light band's mass can be far off, and the polarons' values with them.", "The remaining notes are on the crystal's structure and ground state.", "At its size, the gap in r²SCAN is typically 20 to 40% too narrow, by our tests, and can be under half the real one."]}, "run_times": {"this_property": ["r²SCAN DFPT Γ-point phonons, permittivity and Born charges with their ground state (12 atoms, 192 k-points, 810-point k-mesh for the density and further k-points of its own for the field's response): 5.2 min on 16 vCPUs (Intel Xeon).", "r²SCAN single point with band energies, 2 runs (12 atoms, 128 k-points, bands at 393 k-points): 20 to 23 s each on 16 vCPUs (Intel Xeon).", "r²SCAN single point with band energies, 6 runs (12 atoms, 128 k-points): from 13 s to 33 s (both of those: bands at 1 k-point) on 4 vCPUs (Intel Xeon), summing to 1.9 min.", "Together these used 1.7 vCPU-hours."]}}